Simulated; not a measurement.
{"formula": "C6H15CdN9O3", "space_group": "Cc", "property": "refractive index and optical absorption", "method": {"name": "r²SCAN+rVV10 by independent particles, moved to HSE06's gap, without excitons, local fields, phonons or spin–orbit coupling", "program": "dft", "known_error": "In our tests on three crystals of molecules or rare-gas atoms the refractive index was 6 to 9% too high, partly because their relaxed cells are denser than the measured ones."}, "notes": ["Local fields, which are strong in a molecule or a molecular ion, would lower the index most along its bonds, and can halve the birefringence, though they hardly changed a carbonate's.", "The onsets rest on HSE06's gap, which is too narrow in such crystals, and leave out excitons, which lower a real edge and so take back much of that error, or reverse it. In our two tests, that gap lay 0.3 and 0.4 eV above the measured edge of absorption.", "Coordinates of k are in the reciprocal axes of the conventional cell.", "The remaining notes are on the crystal's structure and ground state.", "In a crystal of molecules, the gap in r²SCAN+rVV10 was typically 35 to 45% narrower than by G₀W₀ in our tests."], "structure": {"cell": {"a": 13.029, "b": 7.566, "c": 12.29, "beta": 98.97}, "sites": [["Cd", "4a", 0.008, 0.1494, -0.0029], ["C", "4a", 0.0014, 0.5074, 0.8098], ["C", "4a", 0.0639, 0.463, 0.4202], ["C", "4a", 0.3038, 0.3566, 0.3102], ["C", "4a", 0.3045, 0.4423, 0.81], ["C", "4a", 0.3341, 0.3545, 0.9185], ["C", "4a", 0.3979, 0.0858, 0.3112], ["O", "4a", 0.1158, 0.0206, 0.8716], ["O", "4a", 0.1224, 0.0159, 0.1431], ["O", "4a", 0.3747, 0.2052, 0.5846], ["N", "4a", 0.0807, 0.4189, 0.0025], ["N", "4a", 0.1121, 0.3129, 0.4525], ["N", "4a", 0.1402, 0.4983, 0.0866], ["N", "4a", 0.1591, 0.3411, 0.5563], ["N", "4a", 0.2929, 0.2038, 0.9474], ["N", "4a", 0.3459, 0.1622, 0.0465], ["N", "4a", 0.4156, 0.2829, 0.0779], ["N", "4a", 0.4094, 0.406, 0.9988], ["N", "4a", 0.4085, 0.2784, 0.3248], ["H", "4a", 0.0468, 0.4334, 0.7571], ["H", "4a", 0.114, 0.0117, 0.2211], ["H", "4a", 0.1203, 0.1041, 0.3984], ["H", "4a", 0.1352, 0.1064, 0.6241], ["H", "4a", 0.1843, 0.0787, 0.8966], ["H", "4a", 0.2273, 0.3959, 0.7743], ["H", "4a", 0.2649, 0.3072, 0.3764], ["H", "4a", 0.2589, 0.312, 0.2321], ["H", "4a", 0.305, 0.2546, 0.5808], ["H", "4a", 0.3645, 0.0763, 0.5772], ["H", "4a", 0.346, 0.0562, 0.2345], ["H", "4a", 0.3565, 0.3956, 0.7538], ["H", "4a", 0.3606, 0.0362, 0.3784], ["H", "4a", 0.4443, 0.323, 0.2618], ["H", "4a", 0.4867, 0.1359, 0.77]], "relaxed_in": "r²SCAN+rVV10", "starting_structure": "a measured one from the Crystallography Open Database"}, "values": {"refractive_index_at_long_wavelengths": 1.65, "electronic_permittivity": 2.74, "refractive_index_at_589_nm": 1.67, "refractive_index_at_589_nm_by_polarisation": {"at 26° from a": 1.58, "along b": 1.71, "at 35° from c": 1.72}, "birefringence_at_long_wavelengths": 0.137, "birefringence_at_589_nm": 0.145, "abbe_number": 52, "onset_of_direct_absorption_at_1_per_μm_eV": 6.03, "onset_above_band_gap_eV": 0.06, "onset_of_direct_absorption_at_10_per_μm_eV": 6.31, "direct_absorption_at_589_nm_per_μm": 0, "efficiency_of_an_ideal_solar_cell_0.5_μm_thick_by_direct_absorption_percent": 0.0}, "ground_state": {"method": "r²SCAN+rVV10", "program": "dft", "energy_above_hull_meV_per_atom": 181, "magnetic_order": "none"}, "notes_on_the_results": {"notes": ["Every transition is moved up by 1.29 eV, which makes the least direct gap 5.99 eV, as in HSE06. That is also its band gap, to within 0.02 eV.", "The transition across r²SCAN+rVV10's least direct gap, at a point near k = (1, 0.2, 0), is weak: its Kane energy 2|p|²/m is 0.01 eV, as a mean over polarisations. The first transition at that point whose mean Kane energy is 1 eV or more lies 1.16 eV higher.", "Some polarisation reaches 1 per μm at 6.02 eV, and at 6.26 eV all of them do, a spread of 0.24 eV. The first polarisation lies at 49° from c and the last at 3° from a, 47° apart. In between, the strongest absorption falls back to 0.30 per μm, at 6.21 eV.", "Up to 13 eV, the mean ε₂, smoothed by 0.1 eV, has peaks of 0.20 at 6.3 eV, 2.6 at 7.2 eV, 3.6 at 7.9 eV and 2.2 at 8.8 eV.", "The remaining notes are on the crystal's structure and ground state.", "Its volume ends 8% smaller than in the measured structure from which it began. The calculation leaves out thermal and zero-point expansion."]}, "run_times": {"this_property": ["HSE06 single point with band energies (68 atoms, 15 k-points, bands at 6 k-points): 55 s on 16 vCPUs (AMD EPYC 9R45).", "r²SCAN+rVV10 single point with independent-particle optics (68 atoms, 30 k-points, 275 bands, k·p interpolation between the k-points): 2.0 min on 16 vCPUs (Intel Xeon).", "r²SCAN+rVV10 single point with independent-particle optics (68 atoms, 30 k-points, 1 k-point for the optics, 106 empty bands): 55 s on 16 vCPUs (Intel Xeon).", "Together these used 61 vCPU-minutes."]}}